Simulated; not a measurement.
{"formula": "HfGe(BO3)2", "space_group": "R-3", "property": "band gap under pressure", "method": {"name": "r²SCAN, from cells of slightly less and more volume with the shape and atoms relaxed, at 0 K", "program": "dft", "known_error": "In our tests of r²SCAN on nine mostly stiff crystals without moments, the gap's dE/d ln V was on average 1.0 eV from the measured one and its dE/dP 7 meV per GPa, though a soft crystal's error per GPa can be many times that."}, "notes": ["The slopes leave out spin–orbit coupling, which can change them.", "The remaining notes are on the crystal's structure and ground state.", "The gap in r²SCAN is typically 20 to 30% too narrow, by our tests."], "caution": "Some of these results are doubtful; see the notes after them.", "values": {"gap_slope_with_pressure_meV_per_GPa": null, "gap_slope_with_log_volume_eV": null, "least_direct_gap_slope_with_log_volume_eV": null, "hydrostatic_bulk_modulus_GPa": 122}, "structure": {"cell": {"a": 4.923, "c": 15.9}, "sites": [["Ge", "3a", 0, 0, 0], ["Hf", "3b", 0, 0, 0.5], ["B", "6c", 0, 0, 0.2444], ["O", "18f", 0.0383, 0.4058, 0.9108]], "relaxed_in": "r²SCAN", "starting_structure": "a guess, made by putting other elements into a known structure and scaling its cell"}, "ground_state": {"method": "r²SCAN", "program": "dft", "energy_above_hull_meV_per_atom": 149, "band_gap_eV": 4.03, "band_gap_with_spin_orbit_eV": 4.01, "magnetic_order": "none"}, "notes_on_the_results": {"notes": ["With 2% less and more volume (steps of 0.02 in ln V), and the shape and atoms relaxed, the pressure changes by +2.57 and −2.33 GPa, which is a bulk modulus of 122 GPa. Each 1% of volume changes a by 0.18% and c by 0.63%.", "The r²SCAN gap changes by −62 meV when squeezed and by +37 meV when stretched. Those make no single slope. The squeezed side alone gives a dE/d ln V of 3.10 eV and the stretched side 1.86, and neither counts as a result.", "The least direct gap changes by −72 meV when squeezed and by +49 meV when stretched. Those make no single slope. The squeezed side alone gives a dE/d ln V of 3.58 eV and the stretched side 2.43, and neither counts as a result."]}, "run_times": {"this_property": ["r²SCAN relaxation in a fixed cell, 5 runs (10 atoms, 432 k-points): from 5 s (3 steps) to 18 s (5 steps) on 16 vCPUs, summing to 56 s.", "r²SCAN single point with band energies, 3 runs (10 atoms, 98 k-points, bands at 54 k-points): 14 to 17 s each on 4 vCPUs (Intel Xeon), summing to 46 s.", "Together these used 18 vCPU-minutes."]}}